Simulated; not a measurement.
{"formula": "Ta2NbSe2S4", "space_group": "P3m1", "property": "orbital make-up of the electronic states", "method": {"name": "r²SCAN+rVV10, with Löwdin's projections of the states", "program": "our DFT code", "known_error": "In our tests on 61 crystals, our DFT code and VASP agreed within 0.05 eV on a centre and 1 point on a share nine times in ten, but another choice of orbitals often changes a share by 10 to 60% of itself, and typically moves a centre by 0.1 eV, or by 0.3 for an early metal's d and 0.7 for a metal's p."}, "notes": ["Our DFT code projects the states on free atoms' orbitals, made orthogonal by Löwdin's method, and our own script averages over energy, so counts and shares are approximate.", "A shell's centre is the mean energy of the middle 80% of its filled states, over all its element's atoms, and its marks are the means around their 10% and 90% points. Its count includes its share of the bonds, so a formally empty shell has one too.", "Energies are from the Fermi level, and states are counted down to −17 eV. A shell may have gaps between its marks, so its centre is a mean and needn't be a level. Weight in a distant band can pull a mark far out, and the centre too.", "Densities of states are of both spins, and are converged to about 5%, except beside narrow peaks and in dips. Those at the Fermi level are averaged over about 0.1 eV, so beside a steep edge they take in its tail.", "The rest of the states lies in shells that aren't named, such as most elements' outer s, or in no orbital, as between the atoms. Most metals' empty p shells aren't projected on, so their neighbours' counts and shares take in part of that weight.", "These states are calculated without spin–orbit coupling, which would split Se 4p and Ta 5d.", "The remaining notes are on the crystal's structure and ground state.", "r²SCAN+rVV10 can give a metal moments that are too large, or that the real one lacks, and can choose the wrong order."], "caution": "The crystal's structure or ground state is in some doubt; see the notes after the results.", "structure": {"cell": {"a": 3.37, "c": 19.372}, "sites": [["Ta", "1a", 0, 0, 0], ["Ta", "1b", "1/3", "2/3", 0.3166], ["Nb", "1a", 0, 0, 0.6455], ["Se", "1b", "1/3", "2/3", 0.5576], ["Se", "1b", "1/3", "2/3", 0.7334], ["S", "1a", 0, 0, 0.2371], ["S", "1a", 0, 0, 0.3963], ["S", "1b", "1/3", "2/3", 0.0796], ["S", "1b", "1/3", "2/3", 0.9203]], "relaxed_in": "r²SCAN+rVV10", "starting_structure": "a calculated one from the Alexandria database"}, "values": {"filled_shells": {"Ta 5d": {"electrons_per_atom": 3.8, "centre_eV": null, "lower_mark_eV": null, "upper_mark_eV": -0.5}, "Nb 4d": {"electrons_per_atom": 4.1, "centre_eV": -2.82, "lower_mark_eV": null, "upper_mark_eV": -0.6}, "Se 4p": {"electrons_per_atom": 4.3, "centre_eV": -2.85, "lower_mark_eV": -4.9, "upper_mark_eV": -1.0}, "S 3p": {"electrons_per_atom": 4.4, "centre_eV": -3.39, "lower_mark_eV": -5.5, "upper_mark_eV": -1.5}}, "states_at_the_fermi_level_per_eV_per_atom": 0.41, "mean_states_per_eV_per_atom_in_ranges_from_the_fermi_level": {"−1.5 to 0 eV": 0.46, "−0.3 to 0 eV": 0.3, "0 to 0.3 eV": 0.47, "0 to 1.5 eV": 0.22}, "shares_at_the_fermi_level_percent": {"Ta 5d": 63, "S 3p": 16, "Nb 4d": 11, "Se 4p": 4, "the rest": 6}, "states_at_the_fermi_level_per_eV_per_atom_of_its_element": {"Ta 5d": 1.17, "Nb 4d": 0.4, "Se 4p": 0.081, "S 3p": 0.15}}, "ground_state": {"method": "r²SCAN+rVV10", "program": "our DFT code", "energy_above_hull_meV_per_atom": 22, "magnetic_order": "ferromagnetic", "kind_of_order_is_decided_in_this_method": false}, "notes_on_the_results": {"notes": ["Part of Ta 5d lies far down, among the s bands, which pull its lower mark down to −9.8 eV, and can pull its centre too, which comes out at −3.56 eV, so neither is given as a value.", "Part of Nb 4d lies far down, among the s bands, which pull its lower mark down to −8.2 eV, so that isn't given as a value.", "Within 1.5 eV of the Fermi level the density of states, per eV and atom and averaged over about 0.1 eV, is highest (0.91) at the lower end of that range. Within 1.5 eV of the Fermi level it is lowest (0.017) at the upper end of that range.", "The remaining notes are on the crystal's structure and ground state.", "The magnetic order is undecided, since the lowest states are too close to rank with confidence."]}, "run_times": {"this_property": ["Our DFT code, r²SCAN+rVV10 single point with density of states (9 atoms, 432 k-points, 1,936-point k-mesh for the density of states, spin-polarised): 3.7 min on 16 vCPUs (AMD EPYC)."]}}